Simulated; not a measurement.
{"formula": "Sr10MnRu4O20", "space_group": "I4/mmm", "property": "Mössbauer parameters", "of": {"nucleus": "99Ru"}, "method": {"name": "r²SCAN", "program": "dft", "known_error": "In our tests its isomer shifts missed 11 measured ones by 0.06 mm/s on average, of a range of 1.9."}, "notes": ["The hyperfine field rests on the calculated magnetic order, leaves out its orbital and dipolar parts, which can be as large, and isn't given as a value. In our tests on two oxides, with parallel spins, it was 0.9 and 2.9 times the measured one.", "The isomer shift is against Ru metal, from the density at the nucleus by a straight line that is fitted to the measured shifts of 11 sites. Four of those are complex ions, which we calculated in salts of our own choice. We haven't compared this nucleus's calculated couplings with measured ones.", "The gradients are those of the magnetic state, whose order, uneven filling of the orbitals or slight distortion can give a site a gradient or an asymmetry that the structure's symmetry forbids.", "The gradient at Ru depends on how its open d shell is filled, which spin–orbit coupling, left out here, can change. In our tests on four salts of Fe with nearly degenerate d orbitals, the splittings were mostly 1.6 to 3 times too large.", "A range runs over a site's atoms, which the magnetic state makes differ.", "The remaining notes are on the crystal's structure and ground state.", "r²SCAN+U can choose the wrong magnetic order, or give one to a crystal that really has none."], "caution": "The crystal's structure or ground state is in some doubt; see the notes after the results.", "structure": {"cell": {"a": 3.876, "c": 63.222}, "sites": [["Sr", "4e", 0, 0, 0.069], ["Sr", "4e", 0, 0, 0.1285], ["Sr", "4e", 0, 0, 0.2708], ["Sr", "4e", 0, 0, 0.3298], ["Sr", "4e", 0, 0, 0.4726], ["Mn", "2a", 0, 0, 0], ["Ru", "4e", 0, 0, 0.1997], ["Ru", "4e", 0, 0, 0.401], ["O", "4c", 0, 0.5, 0], ["O", "4e", 0, 0, 0.0308], ["O", "4e", 0, 0, 0.1672], ["O", "4e", 0, 0, 0.2323], ["O", "4e", 0, 0, 0.3683], ["O", "4e", 0, 0, 0.433], ["O", "8g", 0, 0.5, 0.0992], ["O", "8g", 0, 0.5, 0.1997]], "relaxed_in": "r²SCAN+U (U = 1.7 eV on Mn)", "starting_structure": "a calculated one from the Materials Project"}, "values": {"sites": {"Ru1": {"isomer_shift_mm_per_s": {"from": -0.29, "to": -0.23}, "quadrupole_coupling_mm_per_s": {"from": -0.3, "to": 0.38}, "Vzz_1e21_V_per_m2": {"from": -3.9, "to": 4.87}, "asymmetry": {"from": 0.27, "to": 0.44}, "Vzz_axis": "towards a neighbouring O", "contact_hyperfine_field_T": null}, "Ru2": {"isomer_shift_mm_per_s": {"from": -0.28, "to": -0.2}, "quadrupole_coupling_mm_per_s": {"from": -0.37, "to": 0.47}, "Vzz_1e21_V_per_m2": {"from": -4.8, "to": 6.01}, "asymmetry": {"from": 0.38, "to": 0.63}, "Vzz_axis": "towards a neighbouring O", "contact_hyperfine_field_T": null}}, "mean_isomer_shift_mm_per_s": -0.25}, "ground_state": {"method": "r²SCAN+U", "program": "dft", "energy_above_hull_meV_per_atom": 6, "magnetic_order": "ferrimagnetic", "kind_of_order_is_decided_in_this_method": false}, "notes_on_the_results": {"notes": ["The parameters are for atoms at rest. Velocities are for the γ ray of 89.4 keV. They are calculated without the U, on the structure and in the magnetic order that r²SCAN+U gave. The coupling is eQVzz, for the excited level's tabulated quadrupole moment Q of +231 mb (Stone, IAEA, INDC(NDS)-0833, 2021). A site's number counts its element's sites in the structure's order.", "At Ru1 the calculation gives a contact hyperfine field of −34.5 to +28.2 T, counted as positive along the crystal's net spin moment.", "At Ru2 the calculation gives a contact hyperfine field of −36.5 to +29.6 T, counted as positive along the crystal's net spin moment.", "By Löwdin's projections, Ru1's d orbitals hold 6.23 electrons, and dxy + dx²−y² − (dxz + dyz)/2 − dz² is +0.21, with z along the axis of Vzz; Ru2's d orbitals hold 6.20 electrons, and dxy + dx²−y² − (dxz + dyz)/2 − dz² is +0.23, with z along the axis of Vzz. These counts move charge from anions to cations, so they compare only between sites with like neighbours, and to about 0.03 electron. A positive imbalance makes Vzz more positive, but uneven p orbitals, which aren't counted, often outweigh it.", "The remaining notes are on the crystal's structure and ground state.", "The magnetic order is undecided, since the lowest states are too close to rank with confidence.", "In its magnetic order, a distortion strains the crystal by up to 0.5% and shifts atoms by up to 0.03 Å, which is averaged out in the structure that is given.", "The electrons with a U may settle in several states, and this is the lowest that a search found in this cell.", "The crystal comes out as a metal with its U, which suits insulators: a U favours moments, and an order of charges or orbitals that would open a gap can be missed.", "The ground state leaves out spin–orbit coupling, which is strong on Ru, and can change or remove the moments, and with them the order and any gap."]}, "run_times": {"this_property": ["r²SCAN single point (140 atoms, 20 k-points, spin-polarised): 39 min on 16 vCPUs (Intel Xeon).", "r²SCAN single point, 2 runs (140 atoms, 75 k-points, spin-polarised): 27 to 37 min each on 32 vCPUs.", "r²SCAN single point with electric field gradients, 2 runs (140 atoms, spin-polarised): 12 min (45 k-points) and 28 min (75 k-points) on 32 vCPUs (AMD EPYC).", "Together these used 66 vCPU-hours."]}}